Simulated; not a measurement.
{"formula": "BaPu(AsO4)2", "space_group": "C2/m", "property": "magnetic ground state among collinear orders", "method": {"name": "r²SCAN", "program": "dft", "known_error": "On compounds of Ce, Yb and the actinides in our tests, it told rightly whether a magnet has a net moment or is an antiferromagnet in 29 of 41, and gave moments to 30 of 43 that have no magnetic order."}, "notes": ["The moments are spins alone, and a site's is that within a sphere whose radius is about 0.4 of its atom's shortest bond.", "The values with spin–orbit coupling rest on a further run, with no atom moved and the spins started along c. All the others leave it out. A small change in an actinide's spin doesn't show that the coupling matters little.", "A partly filled 5f shell has several states in r²SCAN, and a calculation can end in one that is up to 0.1 eV per atom above the lowest, with another gap and another ranking of the magnetic orders.", "The moments on plutonium are the spins alone, without the orbital moment, which opposes the spin and is usually as large or larger. The real moments on plutonium, and their order, may be quite different, or they may vanish.", "r²SCAN puts the filled 5f levels of plutonium too high and the empty ones too low, so the real gap may be much wider than r²SCAN's, as it was by 1.5 to 2 eV in our tests of three dioxides."], "caution": "Some of these results are doubtful; see the notes after them.", "structure": {"cell": {"a": 8.402, "b": 5.641, "c": 8.375, "beta": 93.27}, "sites": [["Ba", "2a", 0, 0, 0], ["Pu", "2c", 0, 0, 0.5], ["As", "4i", 0.3821, 0, 0.7305], ["O", "4i", 0.2548, 0, 0.5656], ["O", "4i", 0.3086, 0, 0.9098], ["O", "8j", 0.0053, 0.2519, 0.2886]], "relaxed_in": "r²SCAN", "starting_structure": "a calculated one from the Open Quantum Materials Database"}, "values": {"magnetic_order": "ferromagnetic", "kind_of_order_is_decided_in_this_method": false, "net_moment_μB_per_formula_unit": 4.0, "magnetisation_T": 0.24, "site_moments_μB": {"Pu": 3.51}, "with_spin_orbit": {"sizes_of_spin_moments_μB": {"Pu": 3.35}, "net_spin_moment_μB_per_formula_unit": 3.85}, "without_it_on_the_same_k_points": {"sizes_of_spin_moments_μB": {"Pu": 3.51}, "net_spin_moment_μB_per_formula_unit": 4.0}, "list_of_orders": [{"order": "parallel spins", "energy_meV_per_magnetic_atom": 0}, {"order": "spins opposed in half of the Pu–Pu pairs at 5.06 Å and all at 8.37 Å", "energy_meV_per_magnetic_atom": 0.1}, {"order": "spins opposed in half of the Pu–Pu pairs at 5.06 Å and none at 8.37 Å", "energy_meV_per_magnetic_atom": 0.1}, {"order": "spins opposed in none of the Pu–Pu pairs at 5.06 Å and all at 8.37 Å", "energy_meV_per_magnetic_atom": 0.2}, {"order": "spins opposed in all of the Pu–Pu pairs at 5.06 Å and all at 8.37 Å", "energy_meV_per_magnetic_atom": 0.9}]}, "ground_state": {"method": "r²SCAN", "program": "dft", "energy_above_hull_meV_per_atom": 20}, "notes_on_the_results": {"notes": ["By their coarse meshes of k-points, the list's energies can be several meV off.", "The lowest orders that were compared lie within 1 meV per magnetic atom of each other, so in this method the crystal would order only below about 10 K, if at all, unless other pairs of spins couple more strongly.", "The magnetic order is undecided, since the lowest states are too close to rank with confidence. One of them has opposed spins and no net moment, and the values are for another.", "This is the lowest state found from six collinear starts. The list's distances and energies, per Pu, are from rougher runs with fewer k-points, on the structure relaxed from parallel spins. With the full k-points, and relaxed only where that promised a gain, the best other state (spins opposed in half of the pairs at 5.06 Å and none at 8.37 Å) lies 0.5 meV per Pu higher. The gap depends on the order: in r²SCAN and on the same k-points, another state, with opposed spins and no net moment, has a gap that is 0.07 eV wider. In the rougher runs, an opposed order at +0.9 meV per Pu has a gap in r²SCAN that is 0.13 eV wider than parallel spins'. The list leaves out further states, from +0.9 up."]}}